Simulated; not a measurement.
{"material": "RuB₂ on GaAs(001)", "family": "metallic compounds on III–V and II–VI semiconductors", "design": {"semiconductor": "GaAs", "face": "(001)", "contact": "RuB2"}, "name": "RuB₂ on GaAs(001)", "semiconductor": "GaAs", "semiconductor_face": "(001)", "contact": "RuB2", "contact_structure": "relaxed from COD 1510818", "contact_space_group": "Pmmn", "spin": "none, so any magnetic order is left out", "terminating_element": null, "segregated_element": null, "method": "Periodic cells of alternating semiconductor and contact, each with two interfaces and its own orientation of the contact, which takes the strain. The learned potential PET-MAD chose each cell's endings and arrangement. Our DFT code then relaxed all but the semiconductor's middle in r²SCAN (PAW, 480 eV). A barrier joins r²SCAN's Fermi level to the bulk's HSE06 band edges through the electrostatic potential in that middle, with spin–orbit coupling in the valence edge. It and the interface energy are means of the cell's two interfaces. The interface energy is against the bulk semiconductor and the strained contact, whose strain energy is the learned potential's, at the chemical potentials given, which are in the middle of any range that is left free, and against the pure element for any added atoms. That with no reservoir has each cell at the potentials that favour it least, of those that the two crystals allow. A relaxation has settled once its forces are under 0.12 eV/Å and the next step promises under 0.03 eV, or once they are under 0.35 eV/Å and two steps have gained under 0.03 eV.", "check_against_measurements": {"summary": "This method failed its comparison with measurements on such contacts. Against 47 published barriers of cleanly laid contacts on III–V crystals, nearly all pure metals and two on an antimony-covered face, it was 0.30 eV off (root mean square), and 0.19 eV too low on average. The difference between two contacts on one crystal was 0.22 eV off, which is worse than the 0.17 eV of predicting none, though the difference between two semiconductors under one metal did beat that. These compounds, the ordered alloys and interface energies are unchecked. So these values are this method's, and aren't known to be a real contact's.", "properties": {}}, "notes": ["arsenic's chemical potential is against its layers as r²SCAN relaxed them, which lie much further apart than in grey arsenic", "every interface is clean and at 0 K; the search lets the outer 3 to 4 Å of each crystal mix, which for a reactive metal can take up most or all of the contact, as that may be only 11 Å thick", "the search is short and can miss the lowest arrangement, and the barriers have no image lowering or band bending", "the k-mesh is shifted to leave out the zone's centre, so states at a band's very edge aren't sampled; a negative barrier means that the Fermi level lies in the band, and its size is rough", "VASP supplied the band edges' small steps from the k-mesh to the true extrema, and the spin–orbit shift"], "electron_barrier_eV": 0.45, "hole_barrier_eV": 0.78, "hse06_band_gap_eV": 1.23, "interface_energy_J_per_m2": 1.75, "interface_energy_with_no_reservoir_J_per_m2": 2.02, "values_are": "means over the cells", "cells_without_a_result": 0, "barrier_standard_error_eV": 0.08, "barrier_standard_error_is": "from the 0.14 eV by which such a contact's cells usually scatter", "chemical_potentials_against_the_elements_eV": {"Ga": -0.45, "As": -0.45, "Ru": -0.47, "B": -0.23}, "cells": [{"contact_face": "(001)", "contact_strains_percent": [1.8, -1.1], "area_angstrom2": 80.4, "formula": "As44B72Ga46Ru46", "electron_barrier_eV": 0.45, "hole_barrier_eV": 0.78, "interface_energy_J_per_m2": 1.67, "rough_electron_barriers_at_the_semiconductors_upper_and_lower_faces_from_the_field_in_its_middle_eV": [0.5, 0.39], "k_mesh": [6, 2, 1], "largest_force_eV_per_angstrom": 0.228, "relaxation_settled": true, "thickest_mixed_layer_angstrom": 0.1, "contact_atoms": 118, "contact_atoms_over_3.6_angstrom_from_the_semiconductors": 73, "structure_from_the_learned_potential": {"lattice_angstrom": [[4.01, 4.01, 0.0], [-12.029, 8.019, 0.0], [-2.202, 4.277, 38.836]], "species": ["B", "B", "B", "B", "B", "B", "B", "B", "B", "B", "B", "B", "B", "B", "B", "B", "B", "B", "B", "B", "B", "B", "B", "B", "Ru", "Ru", "Ru", "Ru", "Ru", "Ru", "Ru", "Ru", "Ru", "Ru", "Ru", "Ru", "As", "As", "As", "As", "As", "Ga", "Ga", "Ga", "Ga", "Ga", "Ga", "As", "As", "As", "As", "As", "Ga", "Ga", "Ga", "Ga", "Ga", "As", "As", "As", "As", "As", "Ga", "Ga", "Ga", "Ga", "Ga", "As", "As", "As", "As", "As", "Ga", "Ga", "Ga", "Ga", "Ga", "As", "As", "As", "As", "As", "Ga", "Ga", "Ga", "Ga", "Ga", "As", "As", "As", "As", "As", "Ga", "Ga", "Ga", "Ga", "Ga", "As", "As", "As", "As", "As", "Ga", "Ga", "Ga", "Ga", "Ga", "As", "As", "As", "As", "As", "Ga", "Ga", "Ga", "Ga", "Ga", "As", "As", "Ga", "Ga", "As", "As", "Ga", "Ru", "Ru", "Ga", "Ga", "Ru", "Ru", "Ru", "Ru", "Ru", "Ru", "Ru", "Ru", "B", "B", "B", "B", "B", "B", "B", "B", "B", "B", "B", "B", "B", "B", "B", "B", "B", "B", "B", "B", "B", "B", "B", "B", "Ru", "Ru", "Ru", "Ru", "Ru", "Ru", "Ru", "Ru", "Ru", "Ru", "Ru", "Ru", "B", "B", "B", "B", "B", "B", "B", "B", "B", "B", "B", "B", "B", "B", "B", "B", "B", "B", "B", "B", "B", "B", "B", "B", "Ru", "Ru", "Ru", "Ru", "Ru", "Ru", "Ru", "Ru", "Ru", "Ru", "Ru", "Ru"], "cartesian_positions_angstrom": [[-0.8, 6.748, -15.782], [-6.129, 8.085, -15.776], [-4.823, 6.762, -15.786], [-1.494, 3.418, -15.775], [-6.837, 4.767, -15.78], [-2.807, 4.742, -15.78], [0.516, 5.432, -15.768], [2.556, 3.407, -15.762], [-8.151, 6.077, -15.764], [-10.187, 8.098, -15.761], [-8.16, 10.114, -15.758], [0.529, 1.395, -15.754], [-7.47, 7.464, -14.674], [1.211, 2.78, -14.663], [-2.16, 6.104, -14.681], [-3.439, 7.419, -14.68], [-8.841, 8.723, -14.661], [-0.152, 4.04, -14.661], [-5.481, 5.38, -14.667], [-4.167, 4.106, -14.654], [-2.118, 2.076, -14.625], [-5.521, 9.433, -14.616], [-6.774, 10.757, -14.603], [-0.861, 0.759, -14.604], [-2.159, 4.103, -13.853], [-0.145, 6.085, -13.845], [-5.453, 7.38, -13.834], [-8.804, 10.743, -13.812], [-7.5, 5.437, -13.822], [-10.85, 8.794, -13.812], [-8.134, 8.089, -12.798], [0.545, 3.41, -12.796], [-2.786, 6.767, -12.784], [-4.841, 4.748, -12.764], [-6.125, 10.094, -12.697], [-1.58, 1.443, -12.687], [-4.764, 6.842, -11.51], [-8.234, 10.029, -11.457], [0.465, 1.44, -11.458], [-7.995, 6.153, -11.448], [0.297, 5.326, -11.428], [-2.712, 4.641, -11.338], [-1.357, 7.242, -10.841], [-6.092, 10.057, -9.983], [-1.733, 1.824, -9.986], [-9.945, 9.964, -9.674], [-6.193, 6.126, -9.653], [-2.025, 3.98, -8.842], [-1.978, 7.987, -8.568], [-9.996, 7.925, -8.408], [-6.092, 8.166, -8.414], [2.049, 3.989, -8.434], [-3.938, 3.981, -7.219], [-0.077, 4.062, -7.21], [-4.012, 7.976, -7.104], [-12.015, 8.018, -7.002], [-8.031, 8.017, -6.964], [-0.018, 2.062, -5.708], [-8.001, 5.968, -5.661], [-8.027, 10.032, -5.615], [-0.01, 6.024, -5.729], [-3.99, 5.962, -5.718], [-6.015, 10.024, -4.253], [-2.005, 6.015, -4.253], [-6.015, 6.015, -4.253], [2.005, 2.005, -4.253], [-2.005, 2.005, -4.253], [-10.024, 8.019, -2.835], [-6.015, 4.01, -2.835], [-6.015, 8.019, -2.835], [2.005, 4.01, -2.835], [-2.005, 4.01, -2.835], [-4.01, 8.019, -1.418], [0.0, 4.01, -1.418], [-4.01, 4.01, -1.418], [-8.019, 8.019, -1.418], [0.0, 0.0, -1.418], [-8.019, 6.015, 0.0], [0.0, 6.015, 0.0], [-4.01, 6.015, 0.0], [-8.019, 10.024, 0.0], [0.0, 2.005, 0.0], [-2.005, 6.015, 1.418], [2.005, 2.005, 1.418], [-2.005, 2.005, 1.418], [-6.015, 6.015, 1.418], [-6.015, 10.024, 1.418], [-2.005, 8.019, 2.835], [2.005, 4.01, 2.835], [-2.005, 4.01, 2.835], [-6.015, 8.019, 2.835], [-10.024, 8.019, 2.835], [0.0, 4.01, 4.253], [-8.019, 8.019, 4.253], [0.0, 0.0, 4.253], [-4.01, 4.01, 4.253], [-4.01, 8.019, 4.253], [-0.0, 6.014, 5.656], [-8.004, 10.008, 5.678], [-0.004, 2.003, 5.69], [-4.007, 6.017, 5.69], [-8.038, 6.031, 5.678], [-6.038, 6.043, 7.08], [-10.004, 10.007, 7.081], [-1.972, 6.006, 7.091], [-2.039, 2.022, 7.092], [-6.018, 10.028, 7.121], [-6.031, 4.027, 8.47], [2.012, 4.001, 8.474], [-2.008, 4.014, 8.558], [-10.088, 8.021, 8.567], [-5.958, 8.026, 8.569], [-4.059, 4.416, 9.872], [0.036, 3.615, 9.878], [-8.026, 8.014, 9.887], [-0.083, 0.182, 10.005], [-3.934, 7.822, 10.008], [-7.563, 5.982, 11.209], [-8.443, 10.048, 11.215], [-0.593, 2.026, 11.737], [-3.407, 5.986, 11.744], [1.031, 4.952, 11.81], [-1.03, 7.099, 11.816], [-6.002, 10.039, 12.058], [-4.334, 8.349, 12.987], [-7.686, 11.718, 12.986], [-6.088, 6.641, 13.071], [-9.945, 9.423, 13.069], [-1.099, 4.964, 13.07], [-2.91, 3.078, 13.071], [1.66, 4.387, 14.162], [-1.66, 7.663, 14.166], [-0.301, 2.328, 14.19], [-3.707, 5.711, 14.192], [-6.99, 9.032, 14.223], [-9.043, 7.022, 14.224], [-0.326, 0.315, 14.933], [-3.681, 7.722, 14.938], [-7.059, 11.074, 14.942], [-4.965, 8.992, 14.945], [-2.343, 2.374, 14.977], [-1.662, 5.664, 14.977], [-3.653, 3.686, 14.984], [-0.354, 4.351, 14.983], [1.731, 2.35, 15.022], [-5.736, 5.688, 15.028], [-7.014, 6.981, 15.034], [-9.02, 9.074, 15.034], [2.335, 3.707, 16.099], [-6.343, 4.333, 16.106], [-6.356, 8.362, 16.109], [-9.681, 7.696, 16.11], [0.344, 1.688, 16.112], [1.014, 5.009, 16.105], [-1.012, 7.039, 16.105], [-4.352, 6.35, 16.116], [-7.674, 9.699, 16.117], [-8.362, 6.358, 16.117], [-0.977, 3.006, 16.119], [-3.03, 5.032, 16.119], [-9.681, 9.712, 16.998], [-1.003, 5.027, 16.956], [-4.348, 8.355, 16.955], [-7.678, 11.714, 16.952], [-3.002, 3.013, 16.956], [-6.354, 6.348, 17.0], [1.664, 4.354, 18.185], [-1.672, 7.691, 18.187], [-9.026, 7.027, 18.18], [-0.336, 2.349, 18.189], [-3.68, 5.688, 18.191], [-7.019, 9.028, 18.181], [1.681, 2.338, 19.037], [-1.657, 5.671, 19.033], [-4.998, 9.012, 19.025], [-0.322, 0.33, 19.026], [-3.66, 3.665, 19.032], [-7.005, 7.011, 19.035], [-9.037, 9.044, 19.034], [-0.353, 4.368, 19.033], [-3.691, 7.704, 19.031], [-7.034, 11.051, 19.023], [-2.355, 2.362, 19.033], [-5.694, 5.696, 19.04], [2.322, 3.703, 20.14], [-1.018, 7.038, 20.143], [-8.371, 6.369, 20.132], [0.316, 1.696, 20.146], [-3.024, 5.035, 20.146], [-6.363, 8.377, 20.136], [-7.671, 9.687, 20.135], [1.015, 5.008, 20.144], [-6.335, 4.334, 20.144], [-9.68, 7.681, 20.133], [-0.988, 3.001, 20.147], [-4.329, 6.34, 20.149], [-9.691, 9.702, 20.986], [-1.004, 5.02, 20.993], [-4.346, 8.362, 20.985], [-7.686, 11.706, 20.979], [-3.007, 3.017, 20.992], [-6.35, 6.357, 20.987], [1.664, 4.355, 22.211], [-1.674, 7.688, 22.211], [-9.028, 7.026, 22.189], [-0.337, 2.348, 22.223], [-3.682, 5.683, 22.221], [-7.023, 9.03, 22.198]]}, "structure_relaxed_in_r2scan": {"lattice_angstrom": [[4.01, 4.01, 0.0], [-12.029, 8.019, 0.0], [-2.199, 4.276, 38.821]], "species": ["B", "B", "B", "B", "B", "B", "B", "B", "B", "B", "B", "B", "B", "B", "B", "B", "B", "B", "B", "B", "B", "B", "B", "B", "Ru", "Ru", "Ru", "Ru", "Ru", "Ru", "Ru", "Ru", "Ru", "Ru", "Ru", "Ru", "As", "As", "As", "As", "As", "Ga", "Ga", "Ga", "Ga", "Ga", "Ga", "As", "As", "As", "As", "As", "Ga", "Ga", "Ga", "Ga", "Ga", "As", "As", "As", "As", "As", "Ga", "Ga", "Ga", "Ga", "Ga", "As", "As", "As", "As", "As", "Ga", "Ga", "Ga", "Ga", "Ga", "As", "As", "As", "As", "As", "Ga", "Ga", "Ga", "Ga", "Ga", "As", "As", "As", "As", "As", "Ga", "Ga", "Ga", "Ga", "Ga", "As", "As", "As", "As", "As", "Ga", "Ga", "Ga", "Ga", "Ga", "As", "As", "As", "As", "As", "Ga", "Ga", "Ga", "Ga", "Ga", "As", "As", "Ga", "Ga", "As", "As", "Ga", "Ru", "Ru", "Ga", "Ga", "Ru", "Ru", "Ru", "Ru", "Ru", "Ru", "Ru", "Ru", "B", "B", "B", "B", "B", "B", "B", "B", "B", "B", "B", "B", "B", "B", "B", "B", "B", "B", "B", "B", "B", "B", "B", "B", "Ru", "Ru", "Ru", "Ru", "Ru", "Ru", "Ru", "Ru", "Ru", "Ru", "Ru", "Ru", "B", "B", "B", "B", "B", "B", "B", "B", "B", "B", "B", "B", "B", "B", "B", "B", "B", "B", "B", "B", "B", "B", "B", "B", "Ru", "Ru", "Ru", "Ru", "Ru", "Ru", "Ru", "Ru", "Ru", "Ru", "Ru", "Ru"], "cartesian_positions_angstrom": [[-0.798, 6.75, -15.794], [-6.135, 8.077, -15.765], [-4.816, 6.762, -15.79], [-1.492, 3.42, -15.77], [-6.832, 4.773, -15.774], [-2.812, 4.754, -15.789], [0.516, 5.426, -15.776], [2.556, 3.404, -15.741], [-8.151, 6.084, -15.768], [-10.195, 8.102, -15.743], [-8.163, 10.104, -15.753], [0.519, 1.395, -15.754], [-7.471, 7.453, -14.663], [1.204, 2.774, -14.661], [-2.164, 6.109, -14.695], [-3.427, 7.426, -14.684], [-8.842, 8.715, -14.644], [-0.149, 4.038, -14.662], [-5.47, 5.375, -14.66], [-4.169, 4.106, -14.66], [-2.124, 2.088, -14.642], [-5.507, 9.422, -14.636], [-6.79, 10.754, -14.612], [-0.877, 0.758, -14.59], [-2.167, 4.112, -13.873], [-0.145, 6.073, -13.847], [-5.42, 7.375, -13.838], [-8.804, 10.71, -13.8], [-7.507, 5.45, -13.824], [-10.885, 8.81, -13.802], [-8.121, 8.094, -12.787], [0.551, 3.411, -12.79], [-2.774, 6.751, -12.799], [-4.8, 4.751, -12.747], [-6.113, 10.079, -12.781], [-1.586, 1.482, -12.714], [-4.738, 6.84, -11.479], [-8.186, 10.006, -11.369], [0.449, 1.46, -11.421], [-8.016, 6.17, -11.383], [0.281, 5.333, -11.42], [-2.673, 4.644, -11.334], [-1.408, 7.286, -10.839], [-6.087, 10.06, -9.968], [-1.748, 1.835, -9.982], [-9.936, 9.982, -9.669], [-6.213, 6.137, -9.645], [-2.022, 3.998, -8.83], [-1.994, 8.0, -8.537], [-10.007, 7.945, -8.398], [-6.076, 8.166, -8.388], [2.038, 3.999, -8.419], [-3.942, 3.996, -7.211], [-0.087, 4.058, -7.194], [-3.997, 7.987, -7.077], [-12.019, 8.024, -7.0], [-8.033, 8.022, -6.968], [-0.013, 2.062, -5.691], [-8.006, 5.983, -5.647], [-8.03, 10.034, -5.612], [-0.009, 6.03, -5.716], [-3.995, 5.971, -5.697], [-6.015, 10.024, -4.253], [-2.005, 6.015, -4.253], [-6.015, 6.015, -4.253], [2.005, 2.005, -4.253], [-2.005, 2.005, -4.253], [-10.024, 8.019, -2.835], [-6.015, 4.01, -2.835], [-6.015, 8.019, -2.835], [2.005, 4.01, -2.835], [-2.005, 4.01, -2.835], [-4.01, 8.019, -1.418], [0.0, 4.01, -1.418], [-4.01, 4.01, -1.418], [-8.019, 8.019, -1.418], [0.0, 0.0, -1.418], [-8.019, 6.015, 0.0], [0.0, 6.015, 0.0], [-4.01, 6.015, 0.0], [-8.019, 10.024, 0.0], [0.0, 2.005, 0.0], [-2.005, 6.015, 1.418], [2.005, 2.005, 1.418], [-2.005, 2.005, 1.418], [-6.015, 6.015, 1.418], [-6.015, 10.024, 1.418], [-2.005, 8.019, 2.835], [2.005, 4.01, 2.835], [-2.005, 4.01, 2.835], [-6.015, 8.019, 2.835], [-10.024, 8.019, 2.835], [0.0, 4.01, 4.253], [-8.019, 8.019, 4.253], [0.0, 0.0, 4.253], [-4.01, 4.01, 4.253], [-4.01, 8.019, 4.253], [0.0, 6.015, 5.658], [-8.012, 10.011, 5.67], [0.0, 2.005, 5.677], [-4.012, 6.015, 5.677], [-8.029, 6.028, 5.67], [-6.032, 6.016, 7.087], [-10.009, 10.026, 7.087], [-1.99, 6.022, 7.086], [-2.021, 2.001, 7.087], [-6.015, 10.026, 7.1], [-6.032, 4.018, 8.508], [2.019, 4.005, 8.509], [-2.006, 4.012, 8.499], [-10.115, 8.02, 8.533], [-5.926, 8.023, 8.534], [-4.009, 4.385, 9.88], [-0.004, 3.641, 9.883], [-8.021, 8.022, 9.766], [-0.054, 0.122, 10.093], [-3.958, 7.9, 10.095], [-7.666, 6.081, 11.201], [-8.37, 9.964, 11.202], [-0.539, 2.08, 11.706], [-3.469, 5.941, 11.706], [1.069, 4.972, 11.818], [-1.073, 7.073, 11.819], [-6.014, 10.032, 12.045], [-4.331, 8.301, 12.972], [-7.7, 11.761, 12.972], [-6.123, 6.645, 13.05], [-9.919, 9.409, 13.05], [-1.113, 4.925, 13.048], [-2.899, 3.11, 13.047], [1.651, 4.392, 14.179], [-1.654, 7.652, 14.18], [-0.322, 2.3, 14.195], [-3.691, 5.734, 14.196], [-6.982, 9.055, 14.228], [-9.06, 6.998, 14.228], [-0.334, 0.312, 14.949], [-3.679, 7.722, 14.95], [-7.07, 11.076, 14.939], [-4.962, 8.986, 14.938], [-2.339, 2.377, 14.97], [-1.673, 5.657, 14.971], [-3.647, 3.704, 14.968], [-0.366, 4.33, 14.968], [1.732, 2.329, 15.004], [-5.745, 5.705, 15.003], [-7.012, 6.985, 15.02], [-9.03, 9.068, 15.021], [2.328, 3.695, 16.095], [-6.34, 4.34, 16.095], [-6.353, 8.358, 16.105], [-9.69, 7.696, 16.105], [0.347, 1.675, 16.105], [1.009, 5.006, 16.107], [-1.011, 7.038, 16.107], [-4.36, 6.359, 16.105], [-7.684, 9.694, 16.118], [-8.358, 6.36, 16.118], [-0.979, 2.998, 16.116], [-3.033, 5.036, 16.116], [-9.691, 9.707, 16.983], [-1.008, 5.019, 16.945], [-4.346, 8.362, 16.951], [-7.686, 11.702, 16.951], [-3.004, 3.015, 16.945], [-6.351, 6.346, 16.982], [1.659, 4.357, 18.182], [-1.661, 7.687, 18.181], [-9.023, 7.028, 18.173], [-0.335, 2.345, 18.184], [-3.676, 5.689, 18.183], [-7.02, 9.027, 18.174], [1.677, 2.34, 19.03], [-1.659, 5.672, 19.028], [-5.0, 9.015, 19.015], [-0.33, 0.331, 19.019], [-3.662, 3.67, 19.027], [-7.006, 7.012, 19.023], [-9.035, 9.043, 19.024], [-0.35, 4.364, 19.028], [-3.682, 7.703, 19.02], [-7.034, 11.049, 19.017], [-2.353, 2.362, 19.027], [-5.689, 5.695, 19.029], [2.324, 3.698, 20.134], [-1.011, 7.034, 20.137], [-8.365, 6.365, 20.12], [0.32, 1.688, 20.139], [-3.021, 5.031, 20.141], [-6.357, 8.372, 20.125], [-7.675, 9.688, 20.126], [1.01, 5.01, 20.14], [-6.337, 4.337, 20.133], [-9.686, 7.685, 20.122], [-0.992, 3.002, 20.141], [-4.331, 6.345, 20.14], [-9.695, 9.699, 20.975], [-1.005, 5.019, 20.987], [-4.343, 8.362, 20.973], [-7.69, 11.703, 20.971], [-3.004, 3.015, 20.987], [-6.349, 6.357, 20.971], [1.662, 4.354, 22.206], [-1.668, 7.682, 22.2], [-9.02, 7.034, 22.168], [-0.335, 2.346, 22.211], [-3.681, 5.674, 22.212], [-7.016, 9.029, 22.181]]}}, {"contact_face": "(001)", "contact_strains_percent": [4.2, -0.7], "area_angstrom2": 96.5, "formula": "As46B112Ga48Ru58", "electron_barrier_eV": 0.54, "hole_barrier_eV": 0.69, "interface_energy_J_per_m2": 1.77, "rough_electron_barriers_at_the_semiconductors_upper_and_lower_faces_from_the_field_in_its_middle_eV": [0.38, 0.69], "depth_of_the_deepest_atom_whose_bonding_differs_from_the_bulks_angstrom": 4.1, "k_mesh": [6, 2, 1], "largest_force_eV_per_angstrom": 0.251, "relaxation_settled": true, "thickest_mixed_layer_angstrom": 0.2, "contact_atoms": 170, "contact_atoms_over_3.6_angstrom_from_the_semiconductors": 107, "structure_from_the_learned_potential": {"lattice_angstrom": [[4.01, 4.01, 0.0], [-12.029, 12.029, 0.0], [1.201, 2.394, 38.192]], "species": ["Ru", "Ru", "Ru", "Ru", "Ru", "Ru", "Ru", "B", "B", "B", "B", "B", "B", "B", "B", "B", "B", "B", "B", "B", "B", "B", "B", "B", "B", "B", "B", "B", "B", "B", "B", "B", "B", "B", "B", "Ru", "Ru", "Ru", "Ru", "Ru", "Ru", "Ru", "As", "As", "As", "As", "Ga", "Ru", "Ga", "Ga", "Ga", "Ga", "Ga", "Ga", "As", "As", "As", "As", "As", "As", "Ga", "Ga", "Ga", "Ga", "Ga", "Ga", "As", "As", "As", "As", "As", "As", "Ga", "Ga", "Ga", "Ga", "Ga", "Ga", "As", "As", "As", "As", "As", "As", "Ga", "Ga", "Ga", "Ga", "Ga", "Ga", "As", "As", "As", "As", "As", "As", "Ga", "Ga", "Ga", "Ga", "Ga", "Ga", "As", "As", "As", "As", "As", "As", "Ga", "Ga", "Ga", "Ga", "Ga", "Ga", "As", "As", "As", "As", "As", "As", "Ga", "Ga", "Ga", "Ga", "Ga", "Ga", "As", "As", "As", "As", "As", "As", "Ru", "Ga", "Ga", "Ga", "Ga", "Ga", "Ru", "Ru", "Ru", "Ru", "Ru", "Ru", "Ru", "B", "B", "B", "B", "B", "B", "B", "B", "B", "B", "B", "B", "B", "B", "B", "B", "B", "B", "B", "B", "B", "B", "B", "B", "B", "B", "B", "B", "Ru", "Ru", "Ru", "Ru", "Ru", "Ru", "Ru", "Ru", "Ru", "Ru", "Ru", "Ru", "Ru", "Ru", "B", "B", "B", "B", "B", "B", "B", "B", "B", "B", "B", "B", "B", "B", "B", "B", "B", "B", "B", "B", "B", "B", "B", "B", "B", "B", "B", "B", "Ru", "Ru", "Ru", "Ru", "Ru", "Ru", "Ru", "Ru", "Ru", "Ru", "Ru", "Ru", "Ru", "Ru", "B", "B", "B", "B", "B", "B", "B", "B", "B", "B", "B", "B", "B", "B", "B", "B", "B", "B", "B", "B", "B", "B", "B", "B", "B", "B", "B", "B", "Ru", "Ru", "Ru", "Ru", "Ru", "Ru", "Ru"], "cartesian_positions_angstrom": [[-9.77, 11.022, -15.269], [-5.18, 5.293, -15.25], [3.406, 3.552, -15.264], [0.525, 4.131, -15.264], [-2.326, 4.705, -15.22], [-6.913, 10.45, -15.198], [-4.046, 9.882, -15.18], [-10.85, 12.685, -14.429], [-1.25, 3.018, -14.41], [2.283, 5.21, -14.397], [-8.69, 9.365, -14.366], [-3.403, 6.369, -14.37], [-8.032, 12.125, -14.36], [1.669, 2.468, -14.388], [-6.279, 6.947, -14.348], [-2.903, 8.208, -14.355], [-7.521, 13.932, -14.354], [-0.558, 5.806, -14.362], [-0.068, 7.624, -14.356], [-5.81, 8.784, -14.331], [-5.158, 11.547, -14.315], [-0.348, 0.479, -13.378], [0.265, 3.179, -13.377], [-4.933, 6.173, -13.294], [-4.283, 8.906, -13.278], [0.763, 5.011, -13.31], [-1.374, 8.442, -13.273], [-9.564, 11.894, -13.269], [-6.673, 11.374, -13.248], [-10.016, 10.212, -13.259], [-7.154, 9.548, -13.243], [-3.809, 10.83, -13.24], [-8.849, 14.718, -13.262], [-2.548, 3.792, -13.236], [-2.042, 5.577, -13.23], [-3.136, 7.266, -12.482], [1.367, 1.544, -12.491], [-1.476, 2.081, -12.486], [-6.041, 7.829, -12.46], [-4.917, 12.569, -12.45], [-7.766, 13.028, -12.433], [-0.316, 6.728, -12.432], [-7.674, 10.592, -11.434], [0.342, 3.988, -11.461], [-8.203, 15.778, -11.459], [-3.909, 9.795, -11.364], [-4.479, 5.194, -11.367], [-2.093, 4.597, -11.329], [-6.241, 13.798, -10.301], [-1.774, 6.717, -10.214], [-9.996, 13.933, -10.056], [-2.019, 2.047, -10.002], [-5.901, 10.1, -9.854], [-5.912, 6.123, -9.719], [-10.003, 11.857, -8.673], [-2.006, 4.108, -8.627], [2.028, 3.97, -8.556], [-5.985, 12.082, -8.496], [-6.048, 8.122, -8.439], [-2.058, 8.148, -8.329], [-0.0, 3.997, -7.162], [-11.984, 11.994, -7.154], [-8.057, 11.986, -7.148], [-3.934, 4.009, -7.114], [-4.052, 12.076, -7.026], [-4.07, 8.002, -6.978], [-8.018, 10.051, -5.644], [-8.024, 14.003, -5.709], [-4.009, 5.98, -5.645], [-4.013, 10.045, -5.65], [0.005, 1.987, -5.716], [0.006, 6.002, -5.702], [-6.015, 6.015, -4.253], [-6.015, 10.024, -4.253], [-2.005, 2.005, -4.253], [-2.005, 6.015, -4.253], [-10.024, 10.024, -4.253], [-10.024, 14.034, -4.253], [-6.015, 8.019, -2.835], [-6.015, 12.029, -2.835], [-2.005, 4.01, -2.835], [-2.005, 8.019, -2.835], [-10.024, 12.029, -2.835], [2.005, 4.01, -2.835], [-4.01, 4.01, -1.418], [-4.01, 8.019, -1.418], [0.0, 0.0, -1.418], [0.0, 4.01, -1.418], [-8.019, 8.019, -1.418], [-8.019, 12.029, -1.418], [-4.01, 6.015, 0.0], [-4.01, 10.024, 0.0], [0.0, 2.005, 0.0], [0.0, 6.015, 0.0], [-8.019, 10.024, 0.0], [-8.019, 14.034, 0.0], [-2.005, 2.005, 1.418], [-2.005, 6.015, 1.418], [-10.024, 10.024, 1.418], [2.005, 2.005, 1.418], [-6.015, 6.015, 1.418], [-6.015, 10.024, 1.418], [-2.005, 4.01, 2.835], [-2.005, 8.019, 2.835], [-10.024, 12.029, 2.835], [2.005, 4.01, 2.835], [-6.015, 8.019, 2.835], [-6.015, 12.029, 2.835], [0.0, 0.0, 4.253], [0.0, 4.01, 4.253], [-8.019, 8.019, 4.253], [-8.019, 12.029, 4.253], [-4.01, 4.01, 4.253], [-4.01, 8.019, 4.253], [-0.004, 2.017, 5.623], [0.006, 6.05, 5.644], [-8.082, 9.988, 5.763], [-7.958, 14.049, 5.752], [-4.091, 5.994, 5.677], [-3.92, 10.003, 5.693], [-6.016, 14.078, 7.409], [-2.037, 5.958, 6.951], [-1.99, 2.096, 7.012], [-5.963, 9.913, 6.995], [1.981, 2.119, 7.008], [-1.994, 9.935, 7.239], [2.017, 4.136, 8.36], [-1.894, 4.047, 8.5], [-6.29, 11.747, 8.617], [-5.666, 8.074, 8.801], [-2.341, 7.542, 8.828], [-10.095, 12.602, 8.921], [-2.034, 9.752, 9.788], [-4.474, 10.473, 9.823], [-8.317, 10.857, 9.838], [0.138, 4.372, 9.853], [-3.642, 5.048, 9.869], [-8.238, 15.686, 9.991], [-3.977, 7.699, 10.861], [-5.666, 12.846, 10.98], [-1.17, 7.172, 10.975], [-2.262, 2.532, 10.983], [-6.784, 8.241, 10.998], [-8.596, 13.374, 10.977], [0.649, 1.902, 11.015], [-6.791, 14.531, 11.756], [-7.466, 11.706, 11.794], [-0.023, 5.443, 11.754], [2.863, 4.828, 11.76], [-2.23, 8.824, 11.777], [-5.734, 6.586, 11.782], [-7.916, 9.945, 11.812], [-2.884, 5.954, 11.775], [-5.068, 9.44, 11.792], [2.394, 3.094, 11.773], [-0.455, 3.599, 11.793], [-10.323, 12.209, 11.81], [-4.597, 11.181, 11.846], [-3.353, 4.199, 11.826], [-4.2, 6.79, 12.848], [-3.748, 8.597, 12.853], [-1.355, 6.202, 12.852], [-6.587, 9.175, 12.89], [-5.95, 11.936, 12.884], [-2.002, 3.439, 12.862], [1.52, 5.616, 12.861], [-9.457, 9.737, 12.896], [0.872, 2.86, 12.881], [-8.801, 12.478, 12.895], [-8.304, 14.296, 12.892], [-7.085, 7.366, 12.919], [-0.865, 8.023, 12.9], [0.375, 1.027, 12.901], [-1.966, 9.696, 13.732], [-0.24, 4.538, 13.733], [-3.112, 5.113, 13.757], [-4.828, 10.262, 13.782], [-7.7, 10.828, 13.786], [2.621, 3.958, 13.761], [-10.569, 11.374, 13.793], [-6.839, 8.26, 14.972], [-3.979, 7.688, 14.946], [-5.691, 12.831, 14.966], [0.615, 1.95, 14.945], [-8.552, 13.401, 14.958], [-2.255, 2.529, 14.93], [-1.115, 7.113, 14.946], [-4.59, 11.164, 15.823], [-5.736, 6.582, 15.803], [-7.454, 11.732, 15.821], [2.856, 4.864, 15.793], [-10.319, 12.304, 15.811], [-0.011, 5.437, 15.785], [-2.875, 6.014, 15.797], [-5.074, 9.354, 15.817], [-2.212, 8.786, 15.798], [-7.939, 9.923, 15.822], [2.374, 3.048, 15.798], [-6.794, 14.497, 15.819], [-0.489, 3.627, 15.785], [-3.356, 4.2, 15.794], [-6.594, 9.157, 16.918], [-3.731, 8.585, 16.898], [-9.461, 9.725, 16.914], [0.849, 2.858, 16.885], [-8.319, 14.309, 16.901], [-2.015, 3.432, 16.879], [-0.87, 8.014, 16.89], [-5.93, 11.928, 16.916], [-7.073, 7.351, 16.913], [-8.796, 12.5, 16.904], [1.514, 5.633, 16.88], [0.37, 1.046, 16.89], [-1.349, 6.206, 16.89], [-4.211, 6.78, 16.895], [-4.829, 10.256, 17.766], [-1.963, 9.685, 17.75], [-7.698, 10.828, 17.766], [2.61, 3.958, 17.737], [-10.565, 11.4, 17.754], [-0.251, 4.53, 17.732], [-3.112, 5.104, 17.741], [-6.84, 8.256, 18.985], [-3.978, 7.687, 18.967], [-5.69, 12.832, 18.982], [0.609, 1.95, 18.947], [-8.553, 13.403, 18.964], [-2.263, 2.527, 18.943], [-1.117, 7.112, 18.958], [-4.592, 11.162, 19.838], [-5.739, 6.582, 19.821], [-7.456, 11.73, 19.83], [2.851, 4.862, 19.791], [-10.321, 12.303, 19.811], [-0.017, 5.431, 19.795], [-2.877, 6.007, 19.808], [-5.075, 9.356, 19.834], [-2.208, 8.785, 19.818], [-7.938, 9.924, 19.836], [2.371, 3.051, 19.798], [-6.789, 14.505, 19.819], [-0.497, 3.622, 19.791], [-3.359, 4.2, 19.806], [-6.6, 9.158, 20.936], [-3.729, 8.592, 20.912], [-9.463, 9.729, 20.928], [0.846, 2.855, 20.884], [-8.314, 14.316, 20.895], [-2.02, 3.428, 20.887], [-0.869, 8.011, 20.908], [-5.934, 11.93, 20.932], [-7.076, 7.351, 20.934], [-8.802, 12.499, 20.906], [1.509, 5.626, 20.882], [0.366, 1.043, 20.886], [-1.351, 6.202, 20.899], [-4.21, 6.774, 20.906], [-4.831, 10.258, 21.79], [-1.956, 9.686, 21.77], [-7.704, 10.831, 21.784], [2.617, 3.959, 21.734], [-10.568, 11.404, 21.765], [-0.253, 4.518, 21.734], [-3.107, 5.1, 21.757]]}, "structure_relaxed_in_r2scan": {"lattice_angstrom": [[4.01, 4.01, 0.0], [-12.029, 12.029, 0.0], [1.204, 2.331, 38.14]], "species": ["Ru", "Ru", "Ru", "Ru", "Ru", "Ru", "Ru", "B", "B", "B", "B", "B", "B", "B", "B", "B", "B", "B", "B", "B", "B", "B", "B", "B", "B", "B", "B", "B", "B", "B", "B", "B", "B", "B", "B", "Ru", "Ru", "Ru", "Ru", "Ru", "Ru", "Ru", "As", "As", "As", "As", "Ga", "Ru", "Ga", "Ga", "Ga", "Ga", "Ga", "Ga", "As", "As", "As", "As", "As", "As", "Ga", "Ga", "Ga", "Ga", "Ga", "Ga", "As", "As", "As", "As", "As", "As", "Ga", "Ga", "Ga", "Ga", "Ga", "Ga", "As", "As", "As", "As", "As", "As", "Ga", "Ga", "Ga", "Ga", "Ga", "Ga", "As", "As", "As", "As", "As", "As", "Ga", "Ga", "Ga", "Ga", "Ga", "Ga", "As", "As", "As", "As", "As", "As", "Ga", "Ga", "Ga", "Ga", "Ga", "Ga", "As", "As", "As", "As", "As", "As", "Ga", "Ga", "Ga", "Ga", "Ga", "Ga", "As", "As", "As", "As", "As", "As", "Ru", "Ga", "Ga", "Ga", "Ga", "Ga", "Ru", "Ru", "Ru", "Ru", "Ru", "Ru", "Ru", "B", "B", "B", "B", "B", "B", "B", "B", "B", "B", "B", "B", "B", "B", "B", "B", "B", "B", "B", "B", "B", "B", "B", "B", "B", "B", "B", "B", "Ru", "Ru", "Ru", "Ru", "Ru", "Ru", "Ru", "Ru", "Ru", "Ru", "Ru", "Ru", "Ru", "Ru", "B", "B", "B", "B", "B", "B", "B", "B", "B", "B", "B", "B", "B", "B", "B", "B", "B", "B", "B", "B", "B", "B", "B", "B", "B", "B", "B", "B", "Ru", "Ru", "Ru", "Ru", "Ru", "Ru", "Ru", "Ru", "Ru", "Ru", "Ru", "Ru", "Ru", "Ru", "B", "B", "B", "B", "B", "B", "B", "B", "B", "B", "B", "B", "B", "B", "B", "B", "B", "B", "B", "B", "B", "B", "B", "B", "B", "B", "B", "B", "Ru", "Ru", "Ru", "Ru", "Ru", "Ru", "Ru"], "cartesian_positions_angstrom": [[-9.744, 11.044, -15.214], [-5.181, 5.358, -15.205], [3.44, 3.605, -15.232], [0.575, 4.22, -15.246], [-2.288, 4.79, -15.236], [-6.882, 10.478, -15.12], [-4.046, 9.945, -15.108], [-10.798, 12.74, -14.399], [-1.21, 3.118, -14.419], [2.326, 5.289, -14.386], [-8.721, 9.407, -14.299], [-3.356, 6.426, -14.345], [-8.058, 12.162, -14.306], [1.718, 2.545, -14.373], [-6.274, 6.991, -14.286], [-2.871, 8.268, -14.33], [-7.523, 13.959, -14.279], [-0.514, 5.878, -14.35], [-0.022, 7.7, -14.357], [-5.81, 8.832, -14.271], [-5.169, 11.581, -14.242], [-0.316, 0.531, -13.362], [0.332, 3.291, -13.379], [-4.885, 6.242, -13.268], [-4.252, 8.92, -13.255], [0.825, 5.086, -13.26], [-1.336, 8.503, -13.244], [-9.599, 11.9, -13.19], [-6.692, 11.407, -13.174], [-10.072, 10.268, -13.179], [-7.17, 9.556, -13.178], [-3.797, 10.9, -13.15], [-8.816, 14.804, -13.187], [-2.514, 3.883, -13.262], [-1.982, 5.654, -13.226], [-3.054, 7.325, -12.448], [1.366, 1.65, -12.479], [-1.414, 2.194, -12.49], [-5.973, 7.875, -12.392], [-4.967, 12.601, -12.378], [-7.832, 13.026, -12.341], [-0.24, 6.807, -12.431], [-7.744, 10.628, -11.376], [0.348, 3.935, -11.408], [-8.272, 16.153, -11.366], [-4.007, 9.694, -11.291], [-4.47, 5.302, -11.334], [-2.097, 4.678, -11.346], [-6.411, 13.769, -10.243], [-1.728, 6.752, -10.196], [-9.705, 13.74, -10.124], [-2.075, 2.065, -10.003], [-5.976, 10.081, -9.815], [-6.005, 6.13, -9.741], [-10.023, 11.792, -8.635], [-1.99, 4.14, -8.649], [2.046, 3.892, -8.62], [-5.988, 12.064, -8.451], [-6.073, 8.106, -8.4], [-2.046, 8.164, -8.306], [0.028, 3.965, -7.198], [-12.023, 11.996, -7.153], [-8.066, 11.969, -7.127], [-3.914, 4.008, -7.105], [-4.055, 12.067, -6.995], [-4.067, 7.99, -6.981], [-8.02, 10.044, -5.62], [-8.03, 14.004, -5.699], [-4.009, 5.975, -5.633], [-4.016, 10.03, -5.641], [0.002, 1.985, -5.708], [0.014, 5.98, -5.712], [-6.015, 6.015, -4.253], [-6.015, 10.024, -4.253], [-2.005, 2.005, -4.253], [-2.005, 6.015, -4.253], [-10.024, 10.024, -4.253], [-10.024, 14.034, -4.253], [-6.015, 8.019, -2.835], [-6.015, 12.029, -2.835], [-2.005, 4.01, -2.835], [-2.005, 8.019, -2.835], [-10.024, 12.029, -2.835], [2.005, 4.01, -2.835], [-4.01, 4.01, -1.418], [-4.01, 8.019, -1.418], [0.0, 0.0, -1.418], [0.0, 4.01, -1.418], [-8.019, 8.019, -1.418], [-8.019, 12.029, -1.418], [-4.01, 6.015, 0.0], [-4.01, 10.024, 0.0], [0.0, 2.005, 0.0], [0.0, 6.015, 0.0], [-8.019, 10.024, 0.0], [-8.019, 14.034, 0.0], [-2.005, 2.005, 1.418], [-2.005, 6.015, 1.418], [-10.024, 10.024, 1.418], [2.005, 2.005, 1.418], [-6.015, 6.015, 1.418], [-6.015, 10.024, 1.418], [-2.005, 4.01, 2.835], [-2.005, 8.019, 2.835], [-10.024, 12.029, 2.835], [2.005, 4.01, 2.835], [-6.015, 8.019, 2.835], [-6.015, 12.029, 2.835], [0.0, 0.0, 4.253], [0.0, 4.01, 4.253], [-8.019, 8.019, 4.253], [-8.019, 12.029, 4.253], [-4.01, 4.01, 4.253], [-4.01, 8.019, 4.253], [0.001, 2.023, 5.608], [0.011, 6.046, 5.632], [-8.097, 9.988, 5.754], [-7.948, 14.05, 5.742], [-4.088, 5.996, 5.672], [-3.923, 10.01, 5.688], [-6.02, 14.035, 7.472], [-2.026, 5.964, 6.939], [-1.985, 2.133, 7.001], [-5.979, 9.941, 6.968], [1.986, 2.134, 6.988], [-1.993, 9.935, 7.262], [2.067, 4.17, 8.301], [-1.842, 4.057, 8.492], [-6.342, 11.736, 8.623], [-5.75, 8.165, 8.828], [-2.289, 7.509, 8.828], [-10.112, 12.724, 8.963], [-1.998, 9.763, 9.776], [-4.467, 10.411, 9.82], [-8.399, 10.827, 9.826], [0.23, 4.295, 9.823], [-3.6, 5.108, 9.832], [-8.24, 15.637, 9.946], [-3.987, 7.722, 10.915], [-5.676, 12.834, 10.974], [-1.136, 7.235, 10.97], [-2.269, 2.545, 10.944], [-6.848, 8.179, 11.012], [-8.592, 13.361, 10.979], [0.634, 1.887, 10.986], [-6.78, 14.534, 11.725], [-7.471, 11.67, 11.789], [-0.011, 5.458, 11.693], [2.863, 4.823, 11.734], [-2.235, 8.835, 11.779], [-5.733, 6.584, 11.791], [-7.909, 9.952, 11.785], [-2.857, 5.991, 11.768], [-5.111, 9.404, 11.806], [2.402, 3.078, 11.74], [-0.447, 3.598, 11.763], [-10.333, 12.183, 11.795], [-4.657, 11.125, 11.856], [-3.316, 4.243, 11.805], [-4.202, 6.791, 12.861], [-3.755, 8.6, 12.875], [-1.317, 6.225, 12.825], [-6.64, 9.143, 12.89], [-5.971, 11.916, 12.889], [-1.99, 3.452, 12.828], [1.536, 5.625, 12.83], [-9.481, 9.715, 12.9], [0.867, 2.841, 12.856], [-8.817, 12.455, 12.894], [-8.308, 14.27, 12.889], [-7.126, 7.333, 12.939], [-0.836, 8.045, 12.903], [0.394, 1.012, 12.886], [-1.961, 9.693, 13.742], [-0.225, 4.552, 13.679], [-3.081, 5.133, 13.737], [-4.853, 10.231, 13.792], [-7.725, 10.806, 13.784], [2.6, 3.948, 13.711], [-10.602, 11.354, 13.774], [-6.853, 8.23, 14.982], [-3.982, 7.689, 14.947], [-5.691, 12.806, 14.974], [0.635, 1.943, 14.931], [-8.537, 13.374, 14.956], [-2.241, 2.528, 14.906], [-1.102, 7.136, 14.935], [-4.603, 11.154, 15.832], [-5.732, 6.587, 15.806], [-7.464, 11.715, 15.822], [2.868, 4.856, 15.76], [-10.323, 12.287, 15.794], [0.003, 5.441, 15.747], [-2.852, 6.025, 15.782], [-5.091, 9.335, 15.828], [-2.208, 8.779, 15.794], [-7.95, 9.902, 15.824], [2.387, 3.039, 15.771], [-6.796, 14.482, 15.807], [-0.467, 3.626, 15.747], [-3.334, 4.198, 15.769], [-6.608, 9.153, 16.92], [-3.728, 8.591, 16.894], [-9.473, 9.717, 16.914], [0.862, 2.861, 16.86], [-8.325, 14.304, 16.888], [-1.994, 3.44, 16.846], [-0.851, 8.029, 16.869], [-5.944, 11.906, 16.92], [-7.08, 7.328, 16.92], [-8.804, 12.476, 16.897], [1.53, 5.619, 16.844], [0.373, 1.033, 16.862], [-1.329, 6.196, 16.86], [-4.202, 6.766, 16.886], [-4.831, 10.243, 17.772], [-1.947, 9.677, 17.744], [-7.713, 10.812, 17.774], [2.609, 3.959, 17.717], [-10.58, 11.39, 17.746], [-0.236, 4.532, 17.701], [-3.087, 5.1, 17.716], [-6.848, 8.247, 18.987], [-3.981, 7.692, 18.954], [-5.692, 12.81, 18.986], [0.631, 1.94, 18.924], [-8.543, 13.383, 18.957], [-2.24, 2.526, 18.907], [-1.105, 7.117, 18.925], [-4.596, 11.163, 19.85], [-5.734, 6.594, 19.816], [-7.467, 11.722, 19.845], [2.866, 4.866, 19.764], [-10.323, 12.295, 19.806], [0.006, 5.443, 19.762], [-2.86, 6.022, 19.781], [-5.078, 9.339, 19.84], [-2.199, 8.774, 19.804], [-7.952, 9.896, 19.845], [2.384, 3.037, 19.779], [-6.793, 14.48, 19.819], [-0.472, 3.612, 19.756], [-3.337, 4.194, 19.773], [-6.606, 9.151, 20.946], [-3.718, 8.598, 20.901], [-9.479, 9.71, 20.942], [0.86, 2.852, 20.864], [-8.324, 14.302, 20.896], [-1.994, 3.435, 20.846], [-0.843, 8.025, 20.871], [-5.95, 11.911, 20.948], [-7.075, 7.341, 20.945], [-8.814, 12.481, 20.909], [1.531, 5.623, 20.851], [0.373, 1.037, 20.869], [-1.332, 6.196, 20.863], [-4.197, 6.766, 20.886], [-4.827, 10.241, 21.789], [-1.925, 9.679, 21.748], [-7.739, 10.811, 21.788], [2.613, 3.964, 21.704], [-10.603, 11.39, 21.752], [-0.238, 4.523, 21.692], [-3.076, 5.103, 21.714]]}}, {"contact_face": "(001)", "contact_strains_percent": [4.2, -3.4], "area_angstrom2": 80.4, "formula": "As44B96Ga44Ru50", "electron_barrier_eV": 0.36, "hole_barrier_eV": 0.86, "interface_energy_J_per_m2": 1.82, "k_mesh": [4, 4, 1], "largest_force_eV_per_angstrom": 0.056, "relaxation_settled": true, "thickest_mixed_layer_angstrom": 0.2, "contact_atoms": 146, "contact_atoms_over_3.6_angstrom_from_the_semiconductors": 91, "structure_from_the_learned_potential": {"lattice_angstrom": [[4.01, 8.019, 0.0], [-8.019, 4.01, 0.0], [5.673, 1.378, 41.152]], "species": ["Ru", "Ru", "Ru", "Ru", "Ru", "Ru", "B", "B", "B", "B", "B", "B", "B", "B", "B", "B", "B", "B", "B", "B", "B", "B", "B", "B", "B", "B", "B", "B", "B", "B", "Ru", "Ru", "Ru", "Ru", "Ru", "Ru", "Ga", "Ga", "Ga", "Ga", "Ru", "As", "As", "As", "As", "As", "Ga", "Ga", "Ga", "Ga", "Ga", "As", "As", "As", "As", "As", "Ga", "Ga", "Ga", "Ga", "Ga", "As", "As", "As", "As", "As", "Ga", "Ga", "Ga", "Ga", "Ga", "As", "As", "As", "As", "As", "Ga", "Ga", "Ga", "Ga", "Ga", "As", "As", "As", "As", "As", "Ga", "Ga", "Ga", "Ga", "Ga", "As", "As", "As", "As", "As", "Ga", "Ga", "Ga", "Ga", "Ga", "As", "As", "As", "As", "As", "Ga", "Ga", "Ga", "Ga", "Ga", "As", "As", "As", "As", "As", "Ga", "Ga", "Ga", "Ga", "Ga", "Ru", "As", "As", "As", "As", "Ru", "Ru", "Ru", "Ru", "Ru", "Ru", "B", "B", "B", "B", "B", "B", "B", "B", "B", "B", "B", "B", "B", "B", "B", "B", "B", "B", "B", "B", "B", "B", "B", "B", "Ru", "Ru", "Ru", "Ru", "Ru", "Ru", "Ru", "Ru", "Ru", "Ru", "Ru", "Ru", "B", "B", "B", "B", "B", "B", "B", "B", "B", "B", "B", "B", "B", "B", "B", "B", "B", "B", "B", "B", "B", "B", "B", "B", "Ru", "Ru", "Ru", "Ru", "Ru", "Ru", "Ru", "Ru", "Ru", "Ru", "Ru", "Ru", "B", "B", "B", "B", "B", "B", "B", "B", "B", "B", "B", "B", "B", "B", "B", "B", "B", "B", "B", "B", "B", "B", "B", "B", "Ru", "Ru", "Ru", "Ru", "Ru", "Ru"], "cartesian_positions_angstrom": [[-3.267, 3.936, -16.715], [-0.599, 9.276, -16.711], [2.076, 4.594, -16.696], [0.733, 1.924, -16.687], [3.406, 7.285, -16.672], [-1.94, 6.619, -16.669], [-0.062, 7.356, -15.811], [-1.426, 4.672, -15.806], [-2.457, 8.549, -15.804], [-3.798, 5.856, -15.799], [-5.112, 3.187, -15.804], [0.211, 3.862, -15.79], [-5.424, 6.672, -15.781], [-2.754, 2.01, -15.784], [-6.759, 4.013, -15.772], [1.558, 6.522, -15.767], [-1.114, 1.186, -15.762], [-4.102, 9.355, -15.76], [-4.07, 4.321, -14.741], [0.212, 8.872, -14.741], [-1.374, 9.674, -14.735], [-2.478, 3.534, -14.733], [-3.81, 10.875, -14.709], [-1.153, 6.232, -14.71], [-0.056, 2.332, -14.696], [1.337, 4.971, -14.685], [-2.746, 7.02, -14.686], [-6.508, 5.546, -14.672], [2.602, 7.655, -14.665], [-5.181, 8.24, -14.662], [-5.93, 3.561, -13.912], [-1.952, 1.597, -13.884], [0.671, 6.879, -13.87], [-0.594, 4.372, -13.868], [-3.25, 8.914, -13.863], [-4.568, 6.3, -13.848], [1.23, 2.965, -12.953], [-0.833, 8.744, -12.813], [-3.145, 4.238, -12.759], [3.724, 7.708, -12.743], [-2.0, 6.49, -12.663], [0.197, 5.602, -11.76], [-4.184, 6.978, -11.44], [-4.028, 9.619, -11.373], [-4.014, 2.417, -11.334], [0.042, 1.624, -11.268], [-1.915, 6.09, -10.117], [1.973, 5.888, -9.965], [-1.989, 2.025, -9.922], [-2.063, 10.08, -9.901], [-5.971, 5.949, -9.814], [-1.987, 4.089, -8.604], [1.96, 7.97, -8.595], [-1.945, 8.014, -8.566], [1.958, 3.974, -8.451], [-5.998, 3.978, -8.413], [-3.977, 8.015, -7.119], [3.96, 8.015, -7.094], [0.007, 8.007, -7.091], [-3.951, 4.005, -7.077], [-0.048, 4.029, -7.07], [-3.99, 1.994, -5.678], [-4.0, 6.019, -5.682], [-4.01, 10.014, -5.686], [-0.023, 2.005, -5.683], [-0.003, 6.021, -5.662], [2.005, 6.015, -4.253], [-2.005, 2.005, -4.253], [-2.005, 6.015, -4.253], [-2.005, 10.024, -4.253], [-6.015, 6.015, -4.253], [2.005, 8.019, -2.835], [-2.005, 4.01, -2.835], [-2.005, 8.019, -2.835], [-6.015, 4.01, -2.835], [2.005, 4.01, -2.835], [-4.01, 8.019, -1.418], [4.01, 8.019, -1.418], [0.0, 4.01, -1.418], [0.0, 8.019, -1.418], [-4.01, 4.01, -1.418], [-4.01, 10.024, 0.0], [0.0, 2.005, 0.0], [0.0, 6.015, 0.0], [-4.01, 2.005, 0.0], [-4.01, 6.015, 0.0], [-2.005, 6.015, 1.418], [-2.005, 10.024, 1.418], [-6.015, 6.015, 1.418], [2.005, 6.015, 1.418], [-2.005, 2.005, 1.418], [-2.005, 8.019, 2.835], [-6.015, 4.01, 2.835], [2.005, 4.01, 2.835], [2.005, 8.019, 2.835], [-2.005, 4.01, 2.835], [0.0, 4.01, 4.253], [0.0, 8.019, 4.253], [-4.01, 4.01, 4.253], [-4.01, 8.019, 4.253], [0.0, 0.0, 4.253], [-0.019, 6.019, 5.671], [-4.025, 2.003, 5.674], [-3.984, 6.011, 5.674], [-4.032, 10.038, 5.688], [0.016, 1.991, 5.684], [-2.014, 1.935, 7.067], [-5.968, 6.054, 7.084], [1.963, 6.067, 7.091], [-2.024, 10.033, 7.097], [-2.001, 5.988, 7.118], [1.976, 4.061, 8.476], [-1.922, 3.906, 8.495], [-5.972, 4.056, 8.511], [-1.937, 8.031, 8.518], [1.909, 8.025, 8.618], [-3.994, 8.222, 9.788], [-0.013, 0.215, 9.915], [0.047, 3.627, 10.001], [-3.773, 3.509, 10.014], [-0.103, 8.372, 10.209], [-5.72, 4.204, 11.298], [-4.523, 6.466, 11.407], [0.088, 5.642, 11.408], [-2.898, 9.948, 11.434], [-1.679, 2.035, 11.457], [-0.23, 9.961, 12.394], [1.073, 2.635, 12.426], [-1.514, 7.337, 12.443], [-2.982, 4.631, 12.445], [3.719, 8.021, 12.471], [2.369, 5.36, 12.481], [-4.824, 3.87, 13.214], [-6.441, 4.715, 13.24], [-1.077, 5.385, 13.244], [0.333, 8.044, 13.272], [-3.438, 6.576, 13.266], [0.54, 4.585, 13.271], [-5.092, 7.4, 13.273], [1.845, 7.291, 13.283], [-2.114, 9.24, 13.296], [-2.415, 2.714, 13.319], [-3.779, 10.082, 13.325], [-0.782, 1.91, 13.342], [-2.42, 7.736, 14.33], [-2.112, 4.24, 14.328], [-1.069, 10.388, 14.335], [0.256, 3.065, 14.334], [-3.756, 5.046, 14.343], [0.547, 9.562, 14.351], [-4.783, 8.917, 14.35], [-0.778, 6.925, 14.356], [-6.132, 6.243, 14.349], [1.595, 5.738, 14.378], [-3.473, 11.592, 14.376], [2.909, 8.39, 14.39], [-5.612, 4.309, 15.209], [-4.274, 6.977, 15.226], [-0.262, 5.0, 15.233], [-2.924, 9.663, 15.247], [-1.607, 2.313, 15.259], [1.065, 7.65, 15.288], [3.739, 7.989, 16.443], [-0.266, 9.992, 16.43], [2.41, 5.314, 16.432], [-1.608, 7.322, 16.427], [1.068, 2.644, 16.423], [-2.942, 4.647, 16.421], [-2.418, 2.717, 17.31], [-6.422, 4.719, 17.295], [0.253, 8.06, 17.316], [-3.749, 10.065, 17.308], [-1.08, 5.388, 17.299], [-5.088, 7.389, 17.298], [-0.79, 1.903, 17.312], [-4.804, 3.907, 17.292], [1.882, 7.243, 17.319], [-2.125, 9.252, 17.307], [0.544, 4.575, 17.299], [-3.465, 6.576, 17.298], [0.543, 9.59, 18.385], [-3.465, 11.594, 18.386], [-0.798, 6.914, 18.382], [-4.801, 8.916, 18.382], [-2.133, 4.244, 18.379], [-6.141, 6.246, 18.375], [2.933, 8.396, 18.394], [-1.076, 10.4, 18.381], [1.597, 5.716, 18.385], [-2.416, 7.724, 18.381], [0.26, 3.048, 18.38], [-3.75, 5.051, 18.377], [-1.602, 2.314, 19.258], [-5.61, 4.316, 19.249], [1.069, 7.655, 19.259], [-2.937, 9.662, 19.255], [-0.266, 4.983, 19.251], [-4.276, 6.985, 19.251], [3.738, 7.988, 20.462], [-0.269, 9.991, 20.46], [2.403, 5.312, 20.457], [-1.609, 7.317, 20.46], [1.066, 2.639, 20.456], [-2.944, 4.646, 20.46], [-2.418, 2.714, 21.334], [-6.423, 4.714, 21.329], [0.256, 8.058, 21.332], [-3.751, 10.064, 21.33], [-1.08, 5.384, 21.33], [-5.087, 7.387, 21.33], [-0.798, 1.902, 21.334], [-4.804, 3.904, 21.33], [1.877, 7.247, 21.333], [-2.13, 9.251, 21.331], [0.539, 4.573, 21.328], [-3.469, 6.577, 21.333], [0.545, 9.584, 22.41], [-3.469, 11.593, 22.41], [-0.796, 6.911, 22.411], [-4.8, 8.915, 22.4], [-2.134, 4.242, 22.416], [-6.137, 6.241, 22.4], [2.927, 8.395, 22.411], [-1.081, 10.397, 22.412], [1.59, 5.72, 22.401], [-2.419, 7.724, 22.414], [0.252, 3.047, 22.402], [-3.754, 5.052, 22.416], [-1.606, 2.313, 23.289], [-5.613, 4.31, 23.281], [1.068, 7.651, 23.281], [-2.94, 9.661, 23.281], [-0.267, 4.982, 23.285], [-4.278, 6.987, 23.29]]}, "structure_relaxed_in_r2scan": {"lattice_angstrom": [[4.01, 8.019, 0.0], [-8.019, 4.01, 0.0], [5.719, 1.399, 41.144]], "species": ["Ru", "Ru", "Ru", "Ru", "Ru", "Ru", "B", "B", "B", "B", "B", "B", "B", "B", "B", "B", "B", "B", "B", "B", "B", "B", "B", "B", "B", "B", "B", "B", "B", "B", "Ru", "Ru", "Ru", "Ru", "Ru", "Ru", "Ga", "Ga", "Ga", "Ga", "Ru", "As", "As", "As", "As", "As", "Ga", "Ga", "Ga", "Ga", "Ga", "As", "As", "As", "As", "As", "Ga", "Ga", "Ga", "Ga", "Ga", "As", "As", "As", "As", "As", "Ga", "Ga", "Ga", "Ga", "Ga", "As", "As", "As", "As", "As", "Ga", "Ga", "Ga", "Ga", "Ga", "As", "As", "As", "As", "As", "Ga", "Ga", "Ga", "Ga", "Ga", "As", "As", "As", "As", "As", "Ga", "Ga", "Ga", "Ga", "Ga", "As", "As", "As", "As", "As", "Ga", "Ga", "Ga", "Ga", "Ga", "As", "As", "As", "As", "As", "Ga", "Ga", "Ga", "Ga", "Ga", "Ru", "As", "As", "As", "As", "Ru", "Ru", "Ru", "Ru", "Ru", "Ru", "B", "B", "B", "B", "B", "B", "B", "B", "B", "B", "B", "B", "B", "B", "B", "B", "B", "B", "B", "B", "B", "B", "B", "B", "Ru", "Ru", "Ru", "Ru", "Ru", "Ru", "Ru", "Ru", "Ru", "Ru", "Ru", "Ru", "B", "B", "B", "B", "B", "B", "B", "B", "B", "B", "B", "B", "B", "B", "B", "B", "B", "B", "B", "B", "B", "B", "B", "B", "Ru", "Ru", "Ru", "Ru", "Ru", "Ru", "Ru", "Ru", "Ru", "Ru", "Ru", "Ru", "B", "B", "B", "B", "B", "B", "B", "B", "B", "B", "B", "B", "B", "B", "B", "B", "B", "B", "B", "B", "B", "B", "B", "B", "Ru", "Ru", "Ru", "Ru", "Ru", "Ru"], "cartesian_positions_angstrom": [[-3.282, 3.937, -16.731], [-0.622, 9.274, -16.731], [2.056, 4.596, -16.692], [0.708, 1.912, -16.693], [3.383, 7.275, -16.674], [-1.973, 6.602, -16.691], [-0.096, 7.354, -15.841], [-1.446, 4.661, -15.825], [-2.475, 8.542, -15.814], [-3.83, 5.845, -15.813], [-5.129, 3.183, -15.827], [0.202, 3.86, -15.799], [-5.454, 6.682, -15.788], [-2.777, 1.998, -15.813], [-6.786, 4.008, -15.792], [1.525, 6.512, -15.779], [-1.134, 1.165, -15.78], [-4.131, 9.331, -15.772], [-4.105, 4.296, -14.748], [0.195, 8.864, -14.759], [-1.39, 9.681, -14.743], [-2.497, 3.51, -14.748], [-3.83, 10.849, -14.712], [-1.187, 6.211, -14.735], [-0.093, 2.332, -14.697], [1.328, 4.971, -14.652], [-2.762, 7.02, -14.712], [-6.525, 5.533, -14.674], [2.568, 7.638, -14.65], [-5.221, 8.256, -14.633], [-5.966, 3.552, -13.942], [-1.976, 1.577, -13.92], [0.609, 6.868, -13.897], [-0.617, 4.355, -13.877], [-3.276, 8.881, -13.869], [-4.581, 6.321, -13.848], [1.122, 2.795, -12.914], [-0.825, 8.778, -12.816], [-3.152, 4.216, -12.793], [3.752, 7.735, -12.775], [-2.006, 6.505, -12.692], [0.221, 5.594, -11.791], [-4.174, 6.987, -11.477], [-4.042, 9.591, -11.35], [-4.021, 2.442, -11.309], [0.058, 1.53, -11.134], [-1.873, 6.12, -10.144], [1.963, 5.915, -9.951], [-2.019, 2.036, -9.925], [-2.057, 10.089, -9.895], [-5.928, 5.983, -9.78], [-1.992, 4.111, -8.598], [1.967, 7.986, -8.564], [-1.946, 8.025, -8.541], [1.967, 4.0, -8.423], [-5.976, 3.987, -8.394], [-3.973, 8.021, -7.107], [3.971, 8.027, -7.097], [0.012, 8.007, -7.082], [-3.936, 4.003, -7.069], [-0.058, 4.031, -7.072], [-3.987, 1.994, -5.664], [-4.0, 6.02, -5.672], [-4.006, 10.026, -5.679], [-0.024, 2.01, -5.674], [-0.003, 6.02, -5.652], [2.005, 6.015, -4.253], [-2.005, 2.005, -4.253], [-2.005, 6.015, -4.253], [-2.005, 10.024, -4.253], [-6.015, 6.015, -4.253], [2.005, 8.019, -2.835], [-2.005, 4.01, -2.835], [-2.005, 8.019, -2.835], [-6.015, 4.01, -2.835], [2.005, 4.01, -2.835], [-4.01, 8.019, -1.418], [4.01, 8.019, -1.418], [0.0, 4.01, -1.418], [0.0, 8.019, -1.418], [-4.01, 4.01, -1.418], [-4.01, 10.024, 0.0], [0.0, 2.005, 0.0], [0.0, 6.015, 0.0], [-4.01, 2.005, 0.0], [-4.01, 6.015, 0.0], [-2.005, 6.015, 1.418], [-2.005, 10.024, 1.418], [-6.015, 6.015, 1.418], [2.005, 6.015, 1.418], [-2.005, 2.005, 1.418], [-2.005, 8.019, 2.835], [-6.015, 4.01, 2.835], [2.005, 4.01, 2.835], [2.005, 8.019, 2.835], [-2.005, 4.01, 2.835], [0.0, 4.01, 4.253], [0.0, 8.019, 4.253], [-4.01, 4.01, 4.253], [-4.01, 8.019, 4.253], [0.0, 0.0, 4.253], [-0.048, 6.018, 5.67], [-4.038, 2.001, 5.668], [-4.008, 6.008, 5.671], [-4.041, 10.036, 5.683], [-0.001, 1.985, 5.671], [-2.025, 1.934, 7.066], [-6.002, 6.001, 7.081], [1.94, 6.063, 7.076], [-2.035, 10.015, 7.104], [-2.036, 5.989, 7.129], [1.924, 4.033, 8.429], [-1.976, 3.909, 8.5], [-5.962, 4.019, 8.546], [-2.002, 8.023, 8.54], [1.874, 8.004, 8.612], [-4.095, 8.26, 9.792], [-0.024, 0.102, 9.899], [0.017, 3.692, 9.976], [-3.801, 3.348, 10.029], [-0.136, 8.442, 10.193], [-5.693, 4.246, 11.278], [-4.515, 6.454, 11.372], [0.097, 5.674, 11.383], [-2.894, 9.934, 11.426], [-1.537, 2.058, 11.45], [-0.212, 9.992, 12.384], [1.127, 2.702, 12.412], [-1.494, 7.369, 12.394], [-2.947, 4.642, 12.42], [3.703, 7.98, 12.444], [2.387, 5.356, 12.445], [-4.815, 3.899, 13.2], [-6.447, 4.73, 13.211], [-1.078, 5.416, 13.226], [0.368, 8.074, 13.223], [-3.386, 6.594, 13.234], [0.558, 4.608, 13.252], [-5.056, 7.429, 13.251], [1.839, 7.299, 13.232], [-2.076, 9.255, 13.285], [-2.397, 2.738, 13.296], [-3.772, 10.077, 13.314], [-0.704, 1.9, 13.332], [-2.386, 7.746, 14.314], [-2.093, 4.254, 14.321], [-1.04, 10.419, 14.332], [0.283, 3.085, 14.328], [-3.746, 5.062, 14.33], [0.567, 9.564, 14.334], [-4.767, 8.931, 14.339], [-0.743, 6.95, 14.34], [-6.099, 6.262, 14.335], [1.61, 5.767, 14.36], [-3.458, 11.601, 14.354], [2.912, 8.382, 14.372], [-5.604, 4.324, 15.193], [-4.245, 6.992, 15.194], [-0.254, 5.002, 15.208], [-2.896, 9.678, 15.221], [-1.58, 2.328, 15.227], [1.078, 7.658, 15.267], [3.759, 7.998, 16.419], [-0.244, 10.008, 16.409], [2.431, 5.326, 16.407], [-1.587, 7.334, 16.405], [1.096, 2.662, 16.4], [-2.922, 4.661, 16.398], [-2.399, 2.73, 17.285], [-6.412, 4.736, 17.272], [0.268, 8.077, 17.293], [-3.735, 10.077, 17.285], [-1.065, 5.402, 17.277], [-5.069, 7.405, 17.276], [-0.763, 1.915, 17.285], [-4.778, 3.921, 17.271], [1.904, 7.255, 17.294], [-2.103, 9.263, 17.285], [0.566, 4.59, 17.275], [-3.44, 6.589, 17.276], [0.569, 9.602, 18.369], [-3.443, 11.603, 18.369], [-0.773, 6.924, 18.367], [-4.778, 8.928, 18.368], [-2.108, 4.252, 18.364], [-6.115, 6.258, 18.36], [2.946, 8.41, 18.372], [-1.06, 10.414, 18.366], [1.61, 5.731, 18.368], [-2.4, 7.739, 18.365], [0.275, 3.064, 18.361], [-3.736, 5.065, 18.362], [-1.581, 2.324, 19.233], [-5.596, 4.328, 19.225], [1.087, 7.668, 19.236], [-2.918, 9.674, 19.232], [-0.251, 4.99, 19.229], [-4.259, 6.992, 19.227], [3.757, 7.996, 20.441], [-0.247, 10.003, 20.443], [2.423, 5.325, 20.44], [-1.589, 7.331, 20.443], [1.087, 2.655, 20.436], [-2.922, 4.658, 20.443], [-2.404, 2.729, 21.317], [-6.413, 4.729, 21.302], [0.266, 8.076, 21.316], [-3.734, 10.078, 21.307], [-1.072, 5.402, 21.312], [-5.07, 7.401, 21.306], [-0.774, 1.91, 21.31], [-4.778, 3.913, 21.309], [1.899, 7.259, 21.31], [-2.102, 9.262, 21.312], [0.561, 4.584, 21.306], [-3.439, 6.584, 21.311], [0.562, 9.598, 22.402], [-3.448, 11.601, 22.392], [-0.774, 6.923, 22.398], [-4.774, 8.924, 22.382], [-2.112, 4.251, 22.409], [-6.113, 6.252, 22.38], [2.942, 8.408, 22.391], [-1.062, 10.414, 22.399], [1.604, 5.734, 22.384], [-2.402, 7.74, 22.4], [0.266, 3.063, 22.383], [-3.741, 5.059, 22.404], [-1.585, 2.309, 23.272], [-5.61, 4.322, 23.257], [1.088, 7.664, 23.27], [-2.924, 9.672, 23.267], [-0.246, 4.994, 23.263], [-4.257, 6.995, 23.266]]}}], "notes_on_the_results": {"notes": ["the search could add or remove atoms at the chemical potentials given, as if from a reservoir, and the interface energy includes what that gained; had the two crystals been their only source, with pure elements left over, the same cells would give 2.02 J/m², or less if those elements reacted in turn", "the calculated gap is 0.2 to 0.4 eV narrower than the measured one"]}, "run_times": ["structure search with the learned potential PET-MAD, 7 runs (122 to 264 atoms): 604 to 1,610 s each on 16 vCPUs (AMD EPYC, Intel Xeon).", "r²SCAN relaxation in our DFT code, 2 runs (208 to 234 atoms): 535 to 605 s each on 16 vCPUs (AMD EPYC).", "r²SCAN single point in our DFT code (208 atoms): 276 s on 60 vCPUs (AMD EPYC).", "r²SCAN relaxation in our DFT code (264 atoms): 368 s on 60 vCPUs (AMD EPYC).", "r²SCAN single point in our DFT code, 2 runs (234 to 264 atoms): 206 to 278 s each on 60 vCPUs (AMD EPYC)."]}